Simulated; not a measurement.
{"formula": "Co2TiGe", "space_group": "Fm-3m", "property": "plasma frequency and Fermi velocity", "method": {"name": "r²SCAN", "program": "The DFT code and BoltzTraP2 26.3.1", "known_error": "In our tests on 28 metals, its plasma frequencies missed the measured ones by 13% in the median and were mostly too high, most of all in the magnets Fe and FeSn, at 1.7 and 2.6 times the measured."}, "notes": ["BoltzTraP2 interpolated the bands from 145 irreducible k-points. The sums over the Fermi surface are at 300 K, without spin–orbit coupling. The plasma frequency is Drude's, unscreened. All electrons are taken to have one mean free path λ, which isn't calculated. Correlations that make electrons heavier are left out.", "These are the figures of the magnetic order that is given, and can change much with that order.", "The remaining notes are on the crystal's structure and ground state.", "r²SCAN can give a metal moments that are too large, or that the real one lacks, and can choose the wrong order."], "structure": {"cell": {"a": 5.804}, "sites": [["Co", "8c", 0.25, 0.25, 0.25], ["Ti", "4a", 0, 0, 0], ["Ge", "4b", 0.5, 0.5, 0.5]], "relaxed_in": "r²SCAN", "starting_structure": "a calculated one from the Materials Project"}, "values": {"plasma_frequency_eV": 2.95, "rms_fermi_velocity_1e5_m_per_s": 4.57, "resistivity_times_mean_free_path_1e-16_ohm_m2": 26.1, "spin_polarisation_of_current_percent": 100}, "ground_state": {"method": "r²SCAN", "program": "dft", "energy_above_hull_meV_per_atom": 0, "magnetic_order": "ferromagnetic"}, "notes_on_the_results": {"notes": ["The mean plasma frequency is 2.95 eV for the majority spin and 0.00 eV for the minority spin, which add in squares. In these sums the two spins have 0.19 and 0.00 states per eV and atom. With one relaxation time, the current's spin polarisation is 100%, in favour of the majority spin."]}, "run_times": {"this_property": ["r²SCAN single point with band energies, 3 runs (4 atoms, 16×16×16 k-mesh, spin-polarised): from 12 s (bands at 56 k-points) to 37 s (bands at 145 k-points) on 4 vCPUs, summing to 66 s.", "BoltzTraP2, band interpolation and Boltzmann transport, 2 runs (4 atoms, 6 bands): 4 s (145 irreducible k-points) and 5 s (56 irreducible k-points) on 4 vCPUs (AMD EPYC).", "Together these used 5.0 vCPU-minutes."]}}